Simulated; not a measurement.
{"formula": "Tl3VF6", "space_group": "R-3m", "property": "quasiparticle band gap", "method": {"name": "G₀W₀ from r²SCAN, without phonons or spin–orbit coupling", "program": "VASP 6.6.1", "known_error": "In our tests on 16 magnetic insulators of 3d metals, G₀W₀ from r²SCAN missed the measured gap, mostly an optical one, by 0.35 eV on average and by 1.1 at worst, and was usually too narrow."}, "notes": ["The d orbitals of V are filled as in the ground state, but neither r²SCAN nor G₀W₀ has a U.", "The least direct gap is taken within one spin.", "Spin–orbit coupling on Tl can narrow the gap by tenths of an eV or more where its p or d states form a band edge, above all a degenerate one.", "Excitations within a partly filled d shell can absorb light far below this gap.", "VASP gives the quasiparticle levels, in the ground state's magnetic order, and our own scripts extrapolate them in k-points and basis and interpolate them between k-points.", "Coordinates of k are in the reciprocal axes of the conventional cell.", "The remaining notes are on the crystal's structure and ground state.", "r²SCAN+U can choose the wrong magnetic order, or give one to a crystal that really has none.", "With a U, an order of the d orbitals can distort a crystal far more than it really does."], "caution": "Some of these results are doubtful; see the notes after them.", "values": {"band_gap_eV": 4.15, "gap_type": "indirect, but nearly direct", "valence_top_at": "zone-boundary point k = (0, 0.5, 1)", "conduction_bottom_at": "near k = (0.3, 0, 0)", "least_direct_gap_eV": 4.19, "least_direct_gap_at": "zone-boundary point k = (0.5, 0, 0.5)", "numerical_error_eV": 0.11, "band_gap_with_spin_orbit_eV": null, "band_gap_in_r²SCAN_eV": 1.14, "distance_between_the_two_spins'_valence_tops_eV": 2.77, "distance_between_the_two_spins'_conduction_bottoms_eV": 0.0, "quasiparticle_weight_at_valence_top": 0.73, "quasiparticle_weight_at_conduction_bottom": 0.72}, "structure": {"cell": {"a": 6.021, "c": 18.476}, "sites": [["Tl", "3a", 0, 0, 0], ["Tl", "6c", 0, 0, 0.2198], ["V", "3b", 0, 0, 0.5], ["F", "18h", 0.1562, 0.8438, 0.5578]], "relaxed_in": "r²SCAN+U (U = 1 eV on V)", "starting_structure": "a calculated one from the Materials Cloud three-dimensional crystals database, as copied in the data set Massive Atomic Diversity"}, "ground_state": {"method": "r²SCAN+U", "program": "our DFT code", "energy_above_hull_meV_per_atom": 3, "band_gap_eV": 1.86, "band_gap_with_spin_orbit_eV": 1.83, "magnetic_order": "ferromagnetic", "kind_of_order_is_decided_in_this_method": false}, "notes_on_the_results": {"notes": ["Both edges belong to the majority spin.", "Other k-points, in another valley or along a flat band, lie so near an edge in energy that whether the gap is direct is too close to tell.", "The valence top of the majority spin lies 2.77 eV above the other spin's, and the two spins' conduction bottoms are level. So either spin may have the conduction bottom, whichever is named here.", "By their charge within the atoms' spheres, at the nearest k-points that were calculated, the states at the top are 78% V d and 13% F p, and those at the bottom 77% V d. How far the lowest empty d level lies above the bottom isn't settled. In these runs r²SCAN's own gap is 1.14 eV, and these two states lie 1.30 eV apart in it. The electrons' permittivity ε∞, in the RPA on r²SCAN's orbitals, is 2.9 on the finest mesh, and 2.7 on the one before. The quasiparticles' weights Z are 0.73 at the top and 0.72 at the bottom.", "Convergence: meshes of 4 and 8 k-points, with the screening and the empty bands cut off at 100 eV, put the two edge states 3.97 eV apart. Extrapolating the mesh changes that by −0.05 eV, and extrapolating the basis by +0.24 eV. These steps are numerical, and only their sum is G₀W₀'s gap. The basis's effect was found on a coarse mesh, with cutoffs of up to 400 eV, and carried to these states by a fit on their orbitals. The gap's numerical error is about ±0.11 eV, mostly from the k-mesh.", "With spin–orbit coupling and the spins along c, the gap is 4.04 eV. The shifts are those of like states in self-consistent r²SCAN+U, at the edges' k-points and others near them in energy. That run has a U of 4 eV, starts from the collinear filling of the d orbitals, and tries no other. These values with the coupling are unsure, since on Tl the coupling may be strong enough to reorder a shell or to bring another level to the gap, which such shifts would miss.", "The remaining notes are on the crystal's structure and ground state.", "The crystal's relaxation moved far from the starting structure.", "The crystal's relaxation began in space group Fm-3m with 10 atoms in the primitive cell, and didn't keep that symmetry.", "The magnetic order is undecided, since the lowest states are too close to rank with confidence."]}, "run_times": {"this_property": ["VASP, G₀W₀@r²SCAN quasiparticle energies with ground states in r²SCAN+U and r²SCAN, 2 runs (10 atoms, 496 bands, 100 eV screening cutoff, spin-polarised): 3.5 min (4 k-points) and 6.2 min (2×2×2 k-mesh) on 16 vCPUs.", "VASP, G₀W₀@r²SCAN quasiparticle energies with ground states in r²SCAN+U and r²SCAN, 2 runs (10 atoms, 4 k-points, spin-polarised): 21 min (1,888 bands, 260 eV screening cutoff) and 1.7 h (3,584 bands, 400 eV screening cutoff) on 32 vCPUs.", "VASP, r²SCAN+U band energies with and without spin–orbit coupling, including ground states in r²SCAN+U and r²SCAN (10 atoms, 4 k-points, spin-polarised): 5.2 min on 16 vCPUs (Intel Xeon).", "Together these used 69 vCPU-hours."]}}